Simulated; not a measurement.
{"formula": "Ca2Ag5Au4", "space_group": "Fmmm", "property": "relaxed structure and formation energy", "method": {"name": "r²SCAN", "program": "dft", "known_error": "On alloys and other crystals with few anions or none in our tests, it missed measured formation enthalpies by 0.05 eV per atom and volumes by 1.5% on average. Its competing phases and elements may have used any of our builds. Put on one zero, their energies agreed within 0.13 meV per atom in nine of ten, but about one magnetic run in fifty ended in another state."}, "notes": ["A learned potential took the relaxation's first steps, and DFT finished it. No distortion of lower symmetry was looked for, except any that an order of spins or orbitals brings, so the crystal may be unstable against one.", "The values with spin–orbit coupling rest on a further run, with no atom moved. All the others leave it out.", "The hull is built from a list of measured and predicted phases of these elements, in the same method. Most of those were relaxed by a learned potential and then loosely by DFT, which in a few left the potential's cell as it was.", "In our tests the cohesive energies of 22 transition metals missed by 0.4 eV per atom on average, and a compound carries its elements' errors in proportion.", "The states at the Fermi level are averaged over about 0.1 eV.", "A label such as Ag1 counts that element's sites, in the structure's order.", "The formation energy is relative to fcc Ca, fcc Ag and fcc Au.", "Our list of phases has no other structure of this formula, so none was compared."], "values": {"formation_energy_eV_per_atom": -0.319, "energy_above_hull_meV_per_atom": 97, "cohesive_energy_eV_per_atom": 3.25, "band_gap_eV": 0.0, "states_at_fermi_level_per_eV_per_atom": 0.3, "unenhanced_sommerfeld_coefficient_mJ_per_K2_per_mol_of_atoms": 0.71, "density_g_per_cm3": 9.85, "volume_Å3_per_atom": 21.57, "magnetic_order": "none", "formation_energy_with_spin_orbit_eV_per_atom": -0.318, "band_gap_with_spin_orbit_eV": 0.0, "states_at_fermi_level_with_spin_orbit_per_eV_per_atom": 0.3, "dimensions_of_bonding": 3, "is_polar": false, "nearest_neighbours_Å": {"Ag–Ag": 2.7, "Ag–Au": 2.77, "Ca–Au": 3.15}, "neighbours": {"Ca": "6 Au at 3.15 Å and 10 Ag (4 at 3.43, 4 at 3.68 and 2 at 3.74 Å)", "Ag1": "4 Ag at 2.70 Å, 4 Au at 2.79 Å and 4 Ca at 3.74 Å", "Ag2": "4 Ag (2 at 2.70 and 2 at 2.77 Å), 4 Au at 2.87 Å and 4 Ca at 3.68 Å", "Ag3": "4 Au at 2.77 Å, 2 Ag at 2.77 Å and 4 Ca at 3.43 Å", "Au": "5 Ag (2 at 2.77, 1 at 2.79 and 2 at 2.87 Å), 3 Au (1 at 2.96 and 2 at 3.24 Å) and 3 Ca at 3.15 Å"}, "lowest_mixture_of_other_formulas": [{"formula": "CaAu2", "space_group": "Imma", "share_of_atoms": 0.545, "formation_energy_eV_per_atom": -0.763, "structure_is_from": "the Materials Project"}, {"formula": "Ag", "share_of_atoms": 0.455}], "energy_above_that_mixture_meV_per_atom": 97}, "structure": {"cell": {"a": 5.55, "b": 9.26, "c": 18.464}, "sites": [["Ca", "8i", 0, 0, 0.3643], ["Ag", "4a", 0, 0, 0], ["Ag", "8e", 0.25, 0.25, 0], ["Ag", "8f", 0.25, 0.25, 0.25], ["Au", "16m", 0, 0.16, 0.1281]], "relaxed_in": "r²SCAN", "before_relaxation": {"source": "a calculated one from the Alexandria database", "space_group": "Fmmm", "cell": {"a": 5.611, "b": 9.322, "c": 18.71}, "sites": [["Ca", "8i", 0, 0, 0.3656], ["Ag", "4a", 0, 0, 0], ["Ag", "8e", 0.25, 0.25, 0], ["Ag", "8f", 0.25, 0.25, 0.25], ["Au", "16m", 0, 0.1604, 0.1282]]}}, "notes_on_the_results": {"notes": ["No lower state came from starting with parallel spins."]}, "run_times": {"relaxation_and_ground_state": ["The learned potential PET-MAD, first guess at the structure, which DFT may not use (11 atoms): 17 s on 4 vCPUs (AMD EPYC).", "r²SCAN single point, 5 runs (11 atoms): from 24 s (48 k-points, spin-polarised) to 68 s (384 k-points) on 4 vCPUs (Intel Xeon), summing to 3.3 min.", "r²SCAN relaxation, 2 runs (11 atoms): 13 s (384 k-points, 4 steps) and 15 s (189 k-points, 5 steps) on 16 vCPUs.", "r²SCAN single point with band energies (11 atoms, 240 k-points, bands at 161 k-points): 13 s on 16 vCPUs (AMD EPYC).", "r²SCAN single point with density of states (11 atoms, 96 k-points, 768-point k-mesh for the density of states): 16 s on 16 vCPUs (Intel Xeon).", "r²SCAN+SOC single point with density of states (11 atoms, 96 k-points, 768-point k-mesh for the density of states): 66 s on 16 vCPUs (Intel Xeon).", "Together these used 47 vCPU-minutes."]}}